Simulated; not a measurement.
{"film": "amorphous In–Ga oxide (In:Ga = 1:2)", "defect": "one added H", "method": "Plane-wave PAW DFT in VASP 6.6.1, with the potentials In_d, Ga_d_GW, Zn, O and H, at 450 eV, in a periodic amorphous cell of about 72 metal atoms, made self-consistent at the one k-point (¼, ¼, ¼). Each run begins with a rough one in PBEsol, which in a charged cell gives a BRMIX warning, as it starts from neutral atoms. Every run is a single point at a structure that r²SCAN relaxed in our DFT code, in a cell that a learned potential had quenched. A defect's structure is a minimum from a search about one site. It needn't be the lowest there, nor its charge the stable one. The cell has one defect for about 100 O, and a uniform background cancels any charge. Its O are matched to the perfect film's by the least movement, which also names any vacant site, and a distance from the defect is from the nearest of that site and its H. r²SCAN and LAK are meta-GGAs, and HSE06 is a screened hybrid. A quadrupole coupling, as NMR sees it, is C_Q = eQV_zz/h, where V_zz is the largest principal value in size of the electric field gradient at the nucleus, with the atoms at rest and no spin. η is that tensor's asymmetry, from 0 to 1, and near 1 the sign of C_Q means little. Q is 2.85783 for ²H, −25.58 for ¹⁷O, 772 for ¹¹⁵In, 107 for ⁷¹Ga and 122 for ⁶⁷Zn, in mb (Pyykkö, Mol. Phys. 116, 1328, 2018), the last good to 8%. The cores are frozen, so their polarisation is left out. The atoms described are any H, any hydroxyl's O, the nearest metal to any H on metal and, where electrons are trapped, the nearby metal or pair of metals whose spheres gain most s electrons in r²SCAN. Beside an H, those must also match the metals that hold the electrons in our DFT code. If that leaves no O or no metal, the most changed one is added, which is that within 4 Å whose 1s level the defect moves most, up or down. In, Ga and Zn count as bonded to O within 2.65, 2.35 and 2.5 Å, and to H within 2.45, 2.2 and 2.25, and H to O within 1.3.", "film's_making": "The film is modelled by 8 cubic, periodic and stoichiometric cells of 180 atoms, with no surface and no hydrogen of their own. A learned potential cooled each from a melt, at 10 K/ps from 1,900 to 700 K, at no pressure. r²SCAN relaxed the cells to zero pressure, though a cube keeps a shear stress of about 1 GPa, and aged them: it put a vacancy (neutral, and +2) or a proton at each O, or a hydride beside each metal atom, relaxed, undid that and relaxed again, and kept any form that was over 0.04 eV lower with no O–O or metal–metal bond. A wider search can still find lower ones. A sputtered or ALD film isn't made so, and its structure may differ.", "known_errors": "Against PySCF's r²SCAN with all electrons in 11 small molecules, the gradients at In, Ga and Zn were on average 10 to 12% too small with the usual potentials, and 2 to 4% with semicore ones, which free the next s and p shells. With either they were about 4% too small at O, and 3% too large at H. In four cells of amorphous InGaZnO₄, semicore potentials raised In's by 10%, Ga's by 9% and Zn's by 4%. No value here is corrected for that. In five defects' cells with the usual potentials, a cutoff of 600 eV or four k-points moved an element's in r²SCAN by under 1% on average. No larger cell was tried, and no second code has repeated a film.", "lab_check": "Against seven measured couplings of Zn, Ga and O in crystalline oxides and hydroxides, r²SCAN's median miss was 20%, which misses our bar of 15%, LAK's 20% and HSE06's 18%. r²SCAN's were 20 to 26% too small at three Ga, 43% at the one Zn, and up to 17% too large at three O. With semicore potentials, which we tried afterwards, its median miss was 18%. We found none at In or H, or in a film.", "series": "Quadrupole couplings: added H atoms in amorphous In–Ga oxide (In:Ga = 1:2)", "cell": {"name": "cell 6, site 92", "atoms_with_no_defect": "In24 Ga48 O108", "side_Å": 13.07, "film's_density_g/cm³": 5.82}, "charge": "−1", "hydrogen_is": "H on metal", "atoms_within_4_Å_of_the_defect_or_described_below,_by_their_numbers_in_this_cell,_xyz_in_Å": "H 180: 0.00 0.00 0.00; Ga 32: 1.24 0.03 -0.88; Ga 36: -0.90 -1.52 0.68; O 166: -0.58 -0.27 2.22; O 147: -2.17 -0.88 -0.49; O 88: 1.78 1.80 -0.53; O 92: 0.30 -2.61 -0.21; O 142: -1.12 1.99 -1.42; O 146: -0.36 2.36 1.37; O 177: 0.67 -0.02 -2.69; Ga 28: 0.12 2.82 -0.32; In 17: -1.63 0.06 -2.46; O 116: 2.36 -0.18 1.77; O 122: 2.59 -1.15 -1.01; Ga 46: -1.82 1.37 2.11; Ga 33: 1.06 -0.49 3.05; O 131: -3.19 1.59 0.76; O 119: -1.77 -2.52 1.97; O 126: -1.17 -2.02 -2.92; In 1: 3.11 1.79 1.40; Ga 25: 2.16 -3.09 -0.82; Ga 70: -2.86 2.59 -1.02", "about_this_form": ["This form came from a search for H on metal, which usually isn't the lowest at this charge: in r²SCAN a hydroxyl beside a metal–metal bond is often lower."], "nuclei": [{"nucleus": "²H of atom 180", "is": "an H on metal", "neighbours_(and_how_many_O_each_metal_has)": "Ga at 1.53 Å (3 O), Ga at 1.89 Å (4 O); nearest O at 2.31 and 2.39 Å", "C_Q_MHz": {"r²SCAN": 0.095, "LAK": 0.099, "HSE06": 0.096}, "η": {"r²SCAN": 0.22, "LAK": 0.22, "HSE06": 0.23}}, {"nucleus": "¹⁷O of atom 119", "is": "the most changed O within 4 Å", "neighbours_(and_how_many_O_each_metal_has)": "Ga at 1.82 Å (5 O), Ga at 1.85 Å (4 O), In at 2.09 Å (6 O)", "from_the_defect_Å": 3.66, "in_the_perfect_film": "Ga at 1.82 Å (4 O), Ga at 1.83 Å (4 O), In at 2.12 Å (6 O)", "moved_from_there_Å": 0.14, "in_the_perfect_film_in_r²SCAN": {"C_Q_MHz": 5.19, "η": 0.28}, "C_Q_MHz": {"r²SCAN": 4.76, "LAK": 4.38, "HSE06": 5.02}, "η": {"r²SCAN": 0.38, "LAK": 0.41, "HSE06": 0.36}}, {"nucleus": "⁷¹Ga of atom 32", "is": "the nearest metal to an H on metal", "neighbours": "O at 1.79, 1.89 and 1.90 Å; H at 1.53 Å; nearest metal Ga at 3.06 Å", "from_the_defect_Å": 1.53, "in_the_perfect_film": "O at 1.81, 1.83, 1.86 and 1.92 Å; nearest metal Ga at 3.06 Å", "moved_from_there_Å": 0.26, "in_the_perfect_film_in_r²SCAN": {"C_Q_MHz": 19.9, "η": 0.83}, "C_Q_MHz": {"r²SCAN": -31.8, "LAK": -31.7, "HSE06": -32.5}, "η": {"r²SCAN": 0.35, "LAK": 0.36, "HSE06": 0.35}}], "other_atoms_within_4_Å": {"columns": "the atom (and its neighbours), its distance from the defect in Å, C_Q in MHz in the perfect film in r²SCAN, the same here in r²SCAN, LAK and HSE06, and η here in r²SCAN", "rows": ["Ga 36 (4 O and 1 H, was 4 O) 1.89 24.6 19.0 19.1 19.7 0.12", "O 166 (Ga4, was Ga3) 2.31 5.57 4.24 4.11 4.31 0.66", "O 147 (In2Ga) 2.39 5.56 5.32 5.01 5.54 0.46", "O 88 (InGa3) 2.59 -3.40 1.87 1.79 1.92 0.89", "O 92 (InGa2, was Ga2) 2.63 5.54 5.34 5.07 5.51 0.92", "O 142 (InGa2) 2.69 5.13 5.18 4.89 5.38 0.68", "O 146 (InGa2) 2.76 5.04 5.19 4.90 5.36 0.65", "O 177 (In2Ga2) 2.77 -2.95 2.90 2.79 2.91 0.87", "Ga 28 (4 O) 2.84 10.1 15.9 16.1 16.6 0.65", "In 17 (7 O) 2.95 -69 -88 -88 -92 0.53", "O 116 (InGa2) 2.95 5.19 5.38 5.09 5.56 0.15", "O 122 (Ga3) 3.00 3.13 3.98 3.75 4.14 0.56", "Ga 46 (5 O) 3.11 -16.4 -18.4 -18.5 -19.0 0.71", "Ga 33 (4 O) 3.27 -12.2 -11.5 -11.5 -12.0 0.94", "O 131 (InGa3) 3.65 -2.40 -2.48 -2.36 -2.57 0.39", "O 126 (In3Ga) 3.74 1.34 1.32 1.24 1.42 0.87", "In 1 (5 O, was 6 O) 3.85 -248 -270 -267 -285 0.65", "Ga 25 (6 O, was 5 O) 3.86 19.0 7.9 7.9 8.1 0.54", "Ga 70 (6 O) 3.99 -27.7 -23.7 -23.9 -24.5 0.28"]}, "run_times": ["r²SCAN ground state, with core levels and field gradients, in VASP, 2 runs (180 to 181 atoms): 550 to 742 s each on 16 vCPUs (Intel Xeon).", "LAK ground state, with core levels and field gradients, in VASP (181 atoms): 703 s on 16 vCPUs (AMD EPYC).", "HSE06 ground state, with core levels and field gradients, in VASP (181 atoms): 3,023 s on 16 vCPUs (Intel Xeon)."]}